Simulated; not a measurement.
{"formula": "KNpB12", "space_group": "Fm-3m", "property": "magnetic ground state among collinear orders", "method": {"name": "r²SCAN", "program": "dft", "known_error": "On compounds of Ce, Yb and the actinides in our tests, it told rightly whether a magnet has a net moment or is an antiferromagnet in 29 of 41, and gave moments to 30 of 43 that have no magnetic order."}, "notes": ["The moments are spins alone, and a site's is that within a sphere whose radius is about 0.4 of its atom's shortest bond.", "The values with spin–orbit coupling rest on a further run, with no atom moved and the spins started along c. All the others leave it out. A small change in an actinide's spin doesn't show that the coupling matters little.", "A partly filled 5f shell has several states in r²SCAN, and a calculation can end in one that is up to 0.1 eV per atom above the lowest, with another gap and another ranking of the magnetic orders. In our tests, r²SCAN's volumes for metals with moments on uranium, plutonium or americium ran from 6% too small to 15% too large.", "The moments on neptunium are the spins alone, without the orbital moment, which opposes the spin and is usually as large or larger. The real moments on neptunium, and their order, may be quite different, and in many such metals they vanish.", "DFT can miss strong correlation in the 5f bands of neptunium, so the real states at the Fermi level may be quite different.", "r²SCAN can give a metal moments that are too large, or that the real one lacks, and can choose the wrong order."], "caution": "Some of these results are doubtful; see the notes after them.", "values": {"magnetic_order": "antiferromagnetic", "kind_of_order_is_decided_in_this_method": false, "net_moment_μB_per_formula_unit": 0.0, "site_moments_μB": {"Np": [3.74, -3.74]}, "with_spin_orbit": {"sizes_of_spin_moments_μB": {"Np": 3.58}}, "without_it_on_the_same_k_points": {"sizes_of_spin_moments_μB": {"Np": 3.74}}, "list_of_orders_from_another_structure_or_filling": [{"order": "the ground state's order (spins opposed in half of the Np–Np pairs at 5.89 Å)", "energy_meV_per_magnetic_atom": -325}, {"order": "spins opposed in 2/3 of the Np–Np pairs at 5.89 Å", "energy_meV_per_magnetic_atom": -202}, {"order": "parallel spins", "energy_meV_per_magnetic_atom": 0}]}, "structure": {"cell": {"a": 8.322}, "sites": [["K", "4a", 0, 0, 0], ["Np", "4b", 0.5, 0.5, 0.5], ["B", "48g", 0.1011, 0.25, 0.25]], "relaxed_in": "r²SCAN", "starting_structure": "a calculated one from the Alexandria database"}, "ground_state": {"method": "r²SCAN", "program": "dft", "energy_above_hull_meV_per_atom": 0}, "notes_on_the_results": {"notes": ["By their coarse meshes of k-points, the list's energies can be several meV off.", "The runs in the list of orders had another structure, spin state or filling of the orbitals than the ground state, so their energies don't measure the coupling of its spins.", "Spins are opposed in half of the Np–Np pairs at 5.88 Å and in all at 8.32 Å. The spins form alternating (111) layers, 4.8 Å apart.", "This is the lowest state found from three collinear starts. The list's distances and energies, per Np, are from rougher runs with fewer k-points, on the structure to which parallel spins first relaxed. With the two compared states relaxed and with the full k-points, this state lies 214 meV per Np below parallel spins.", "Parallel spins gain 104 meV per Np by a distortion that changes the crystal's symmetry, to which an opposed order led, and the comparison allows for that. Much of that gain may come from another filling of the f orbitals, and not from the atoms' moves.", "Its orders lie further apart than couplings of spins could put them, mostly by their fillings of the 5f orbitals, so the order is in doubt."]}}